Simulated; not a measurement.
{"formula": "ScZn", "space_group": "Pnma", "property": "plasma frequency and Fermi velocity", "method": {"name": "r²SCAN", "program": "The DFT code and BoltzTraP2 26.3.1", "known_error": "In our tests on 28 metals, its plasma frequencies missed the measured ones by 13% in the median and were mostly too high, most of all in the magnets Fe and FeSn, at 1.7 and 2.6 times the measured."}, "notes": ["BoltzTraP2 interpolated the bands from 855 irreducible k-points. The sums over the Fermi surface are at 300 K, without spin–orbit coupling. The plasma frequency is Drude's, unscreened. All electrons are taken to have one mean free path λ, which isn't calculated. Correlations that make electrons heavier are left out.", "These are the figures of the magnetic order that is given, and can change much with that order."], "caution": "The crystal's structure or ground state is in some doubt; see the notes after the results.", "values": {"plasma_frequency_eV": 1.86, "rms_fermi_velocity_1e5_m_per_s": 1.73, "resistivity_times_mean_free_path_1e-16_ohm_m2": 27.9, "lowest_plasma_frequency_eV": 1.59, "highest_plasma_frequency_eV": 2.0, "resistivity_times_mean_free_path_along_best_axis_1e-16_ohm_m2": 24.8, "resistivity_times_mean_free_path_along_worst_axis_1e-16_ohm_m2": 36.3, "spin_polarisation_of_current_percent": -13}, "structure": {"cell": {"a": 10.967, "b": 4.659, "c": 5.752}, "sites": [["Sc", "4c", 0.0484, 0.25, 0.1786], ["Sc", "4c", 0.3249, 0.25, 0.9498], ["Zn", "4c", 0.098, 0.25, 0.6887], ["Zn", "4c", 0.3095, 0.25, 0.4414]], "relaxed_in": "r²SCAN", "starting_structure": "a calculated one from the Alexandria database"}, "ground_state": {"method": "r²SCAN", "program": "dft", "energy_above_hull_meV_per_atom": 45, "magnetic_order": "ferromagnetic", "kind_of_order_is_decided_in_this_method": false}, "notes_on_the_results": {"notes": ["The plasma frequency is 2.00 eV along c, 1.95 along b and 1.59 along a, with a root mean square of 1.86.", "The resistivity times λ is 24.8 × 10⁻¹⁶ Ω m² along c, 25.2 along b and 36.3 along a, with a harmonic mean of 27.9.", "The mean plasma frequency is 1.23 eV for the majority spin and 1.40 eV for the minority spin, which add in squares. In these sums the two spins have 0.51 and 0.30 states per eV and atom, with root-mean-square velocities of 1.44 and 2.14 × 10⁵ m/s. With one relaxation time, the current's spin polarisation is 13%, in favour of the minority spin.", "The remaining notes are on the crystal's structure and ground state.", "The crystal lies 45 meV per atom above another structure of this formula, a measured one (COD 1527719) in space group Pm-3m.", "The magnetic order is undecided, since the lowest states are too close to rank with confidence. DFT often gives a metal weak moments that the real one lacks, so this one's may not be real."]}, "run_times": {"this_property": ["r²SCAN single point with band energies, 7 runs (16 atoms, 336 k-points, spin-polarised): from 40 s (bands at 56 k-points) to 2.1 min (bands at 855 k-points) on 16 vCPUs (Intel Xeon), summing to 9.3 min.", "BoltzTraP2, band interpolation and Boltzmann transport, 4 runs (16 atoms, 20 bands): from 5 s (56 irreducible k-points) to 11 s (855 irreducible k-points) on 4 vCPUs (AMD EPYC), summing to 29 s.", "Together these used 2.5 vCPU-hours."]}}